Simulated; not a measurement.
{"formula": "Ba4SbOTe", "space_group": "Cmcm", "property": "Mössbauer parameters", "of": {"nucleus": "121Sb"}, "method": {"name": "r²SCAN+rVV10", "program": "dft", "known_error": "In our tests its isomer shifts missed 16 measured ones by 0.5 mm/s on average, and its quadrupole couplings missed 83 measured ones of various elements, three of them Sb's, by 10% in the median."}, "notes": ["The parameters are for atoms at rest. Velocities are for the γ ray of 37.13 keV. The coupling is eQVzz, for the ground level's tabulated quadrupole moment Q of −543 mb (Stone, IAEA, INDC(NDS)-0833, 2021).", "The isomer shift is against InSb, from the density at the nucleus by a straight line that is fitted to the measured shifts of 16 sites. In our tests that line put InSb itself at +0.47 mm/s, and not at zero. How well it ranks similar crystals hasn't been tested.", "Spin–orbit coupling is left out, which can move the gradients at and beside Sb and Te. In our tests it moved some heavy elements' by next to nothing, and Bi's in Bi₂Se₃ by over half."], "structure": {"cell": {"a": 7.323, "b": 18.718, "c": 7.272}, "sites": [["Ba", "4c", 0, 0.0679, 0.25], ["Ba", "4c", 0, 0.4158, 0.25], ["Ba", "8d", 0.25, 0.25, 0], ["Sb", "4c", 0, 0.8863, 0.25], ["O", "4c", 0, 0.2762, 0.25], ["Te", "4c", 0, 0.6114, 0.25]], "relaxed_in": "r²SCAN+rVV10", "starting_structure": "a calculated one from the Alexandria database"}, "values": {"sites": {"Sb": {"isomer_shift_mm_per_s": 1.29, "quadrupole_coupling_mm_per_s": -1.9, "Vzz_1e21_V_per_m2": 4.34, "asymmetry": 0.77, "Vzz_axis": "along c"}}}, "ground_state": {"method": "r²SCAN+rVV10", "program": "dft", "energy_above_hull_meV_per_atom": 66, "magnetic_order": "none"}, "notes_on_the_results": {"notes": ["By Löwdin's projections, Sb's valence shell holds 1.51 s and 3.96 p electrons, of which the p orbital along the axis of Vzz holds 1.31 electrons, and the two across it 1.32 each on average. These counts move charge from anions to cations, so they compare only between sites with like neighbours, and to about 0.03 electron. In our tests an imbalance of under 0.2 electron followed the gradient poorly. In a few test crystals an s electron was worth about −19 mm/s of shift, and a p electron +1."]}, "run_times": {"this_property": ["r²SCAN+rVV10 single point with electric field gradients, 2 runs (14 atoms): 17 s (200 k-points) and 32 s (420 k-points) on 16 vCPUs (AMD EPYC).", "r²SCAN+rVV10 single point (14 atoms, 200 k-points): 27 s on 16 vCPUs (Intel Xeon).", "Together these used 20 vCPU-minutes."]}}